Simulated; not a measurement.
{"formula": "Sr2Ag5Ga4", "space_group": "Fmmm", "property": "electric field gradients and quadrupole couplings", "method": {"name": "r²SCAN", "program": "dft", "known_error": "In our tests on 74 crystals, 83 quadrupole couplings of various elements lay typically 10% from the measured ones, and within 25% four times in five, though small ones can be far off."}, "notes": ["The gradients are for atoms at rest. Vzz is the tensor's principal value of largest size. A coupling is the size of eQVzz/h, for the isotope's tabulated quadrupole moment Q (Stone, IAEA, INDC(NDS)-0833, 2021). A site's number counts its element's sites in the structure's order."], "caution": "Some of these results are doubtful; see the notes after them.", "values": {"sites": {"Sr": {"Vzz_1e21_V_per_m2": 3.45, "asymmetry": 0.22, "isotope": "87Sr", "quadrupole_coupling_size_MHz": 25.4, "highest_NQR_line_MHz": 4.22}, "Ag1": {"Vzz_1e21_V_per_m2": 6.45, "asymmetry": 0.66}, "Ag2": {"Vzz_1e21_V_per_m2": 6.95, "asymmetry": 0.76}, "Ag3": {"Vzz_1e21_V_per_m2": 7.06, "asymmetry": 0.12}, "Ga": {"Vzz_1e21_V_per_m2": -6.88, "asymmetry": 0.4, "Vzz_axis": "at 14° to its shortest bond (to Ag)", "isotope": "69Ga", "quadrupole_coupling_size_MHz": 28.5, "highest_NQR_line_MHz": 14.6}}}, "structure": {"cell": {"a": 6.001, "b": 9.907, "c": 16.109}, "sites": [["Sr", "8i", 0, 0, 0.3592], ["Ag", "4a", 0, 0, 0], ["Ag", "8e", 0.25, 0.25, 0], ["Ag", "8f", 0.25, 0.25, 0.25], ["Ga", "16m", 0, 0.147, 0.1317]], "relaxed_in": "r²SCAN", "starting_structure": "a calculated one from the Alexandria database"}, "ground_state": {"method": "r²SCAN", "program": "dft", "energy_above_hull_meV_per_atom": 74, "magnetic_order": "none"}, "notes_on_the_results": {"notes": ["By Löwdin's projections, Ga's p orbital along the axis of Vzz holds 0.96 electrons, and the two across it 0.79 each on average. These counts move charge from anions to cations, so they compare only between sites with like neighbours, and to about 0.03 electron. In our tests an imbalance of under 0.2 electron followed the gradient poorly.", "At Sr, Ag1, Ag2 and Ag3, a coarser mesh of k-points may change the gradient by up to a quarter, or by 0.04 × 10²¹ V/m² where it is small."]}, "run_times": {"this_property": ["r²SCAN single point with electric field gradients (11 atoms, 768 k-points): 19 s on 16 vCPUs (AMD EPYC).", "r²SCAN single point with electric field gradients (11 atoms, 384 k-points): 34 s on 4 vCPUs (AMD EPYC).", "r²SCAN single point (11 atoms, 384 k-points): 55 s on 4 vCPUs (AMD EPYC).", "Together these used 11 vCPU-minutes."]}}